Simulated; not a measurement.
{"formula": "C7H17NO2Si", "space_group": "P2_1", "property": "spin–orbit splittings at the band edges", "method": {"name": "r²SCAN with spin–orbit coupling", "program": "dft", "known_error": "In our tests on 11 semiconductors with no atom heavier than tellurium, r²SCAN's split-off energies were typically 5% under the measured ones (in Carrier and Wei, arXiv:cond-mat/0403409), while its gaps are usually too narrow, and its spin splittings have had only one test against measurement (Sakano et al., arXiv:1205.3005)."}, "notes": ["The bands, and so the gap, were made self-consistent with spin–orbit coupling, with no atom moved.", "Coordinates of k are in the reciprocal axes of the conventional cell.", "The remaining notes are on the crystal's structure and ground state.", "In a crystal of molecules, the gap in r²SCAN+rVV10 was typically 35 to 45% narrower than by G₀W₀ in our tests."], "structure": {"cell": {"a": 6.541, "b": 5.828, "c": 12.728, "beta": 101.8}, "sites": [["N", "2a", 0.2165, 0.0026, 0.462], ["H", "2a", -0.0112, 0.4041, 0.1842], ["H", "2a", 0.0554, 0.1265, 0.9121], ["H", "2a", 0.0806, 0.3775, 0.0631], ["H", "2a", 0.1008, 0.5464, 0.7061], ["H", "2a", 0.13, 0.2515, 0.7405], ["H", "2a", 0.1455, 0.9672, 0.5255], ["H", "2a", 0.1775, 0.3503, 0.616], ["H", "2a", 0.1702, 0.1686, 0.4348], ["H", "2a", 0.2329, 0.0201, 0.2446], ["H", "2a", 0.3164, 0.9155, 0.0447], ["H", "2a", 0.377, 1.0015, 0.4882], ["H", "2a", 0.3412, 0.978, 0.7198], ["H", "2a", 0.4472, 0.8994, 0.3325], ["H", "2a", 0.4282, 0.3686, 0.8802], ["H", "2a", 0.4543, 0.6657, 0.023], ["H", "2a", 0.4584, 0.3279, 0.3241], ["H", "2a", 0.4871, 0.7701, 0.8033], ["Si", "2a", 0.3132, 0.6319, 0.1897], ["C", "2a", 0.0577, 0.4978, 0.1257], ["C", "2a", 0.079, 0.3713, 0.675], ["C", "2a", 0.1502, 0.8299, 0.3734], ["C", "2a", 0.1936, 0.5904, 0.4254], ["C", "2a", 0.2866, 0.8643, 0.2902], ["C", "2a", 0.4244, 0.7843, 0.0845], ["C", "2a", 0.498, 0.907, 0.7458], ["O", "2a", 0.0632, 0.4328, 0.3918], ["O", "2a", 0.3558, 0.5689, 0.4957]], "relaxed_in": "r²SCAN+rVV10", "starting_structure": "a measured one from the Crystallography Open Database"}, "values": {"r²SCAN_gap_without_the_coupling_eV": 5.38, "r²SCAN_gap_with_the_coupling_eV": 5.38, "valence_top_at": "zone-boundary point k = (0, 0, 0.5)", "conduction_bottom_at": "zone-boundary point k = (0, 0, 0.5)", "valence_spin_splitting_meV": 0, "valence_spin_splitting_coefficient_α_eV_Å": "under 0.05", "conduction_spin_splitting_meV": 0, "conduction_spin_splitting_coefficient_α_eV_Å": "under 0.05"}, "ground_state": {"method": "r²SCAN+rVV10", "program": "dft", "energy_above_hull_meV_per_atom": 185, "magnetic_order": "none"}, "notes_on_the_results": {"notes": ["Without the coupling, neither edge is a threefold level that lies clear of the other bands, so no split-off energy is given.", "Spins at the valence edge: the band's two branches lie within 1 meV of each other. Near the zone-boundary point k = (0, 0, 0.5) they have no splitting that is linear in k, or one with a coefficient under 0.05 eV Å.", "Spins at the conduction edge: the band's two branches lie within 1 meV of each other. Near the zone-boundary point k = (0, 0, 0.5) they have no splitting that is linear in k, or one with a coefficient under 0.05 eV Å."]}, "run_times": {"this_property": ["r²SCAN single point, 2 runs (56 atoms): 5 s (24 k-points) and 18 s (105 k-points) on 16 vCPUs (AMD EPYC).", "r²SCAN single point with band energies, 2 runs (56 atoms, 24 k-points): 8 s (bands at 18 k-points) and 27 s (bands at 77 k-points) on 16 vCPUs (AMD EPYC).", "r²SCAN+SOC single point with band energies (56 atoms, 24 k-points, with a search for the band edges over many further k-points): 72 s on 16 vCPUs (AMD EPYC).", "Together these used 35 vCPU-minutes."]}}